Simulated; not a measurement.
{"formula": "ScCoZn", "space_group": "P-62m", "property": "magnetic ground state among collinear orders", "method": {"name": "r²SCAN", "program": "dft", "known_error": "On metals of V to Ni other than oxides and halides in our tests, it told rightly whether a magnet has a net moment or is an antiferromagnet in 82 of 96, made strong magnets' net moments 14% too large on average, and gave moments to 13 of 22 that have no magnetic order. Its competing phases and elements may have used any of our builds. Put on one zero, their energies agreed within 0.13 meV per atom in nine of ten, but about one magnetic run in fifty ended in another state."}, "notes": ["The moments are spins alone, and a site's is that within a sphere whose radius is about 0.4 of its atom's shortest bond.", "A label such as Co1 counts that element's sites, in the structure's order.", "Moments that are too large can reverse the polarisation's sign, as they do in iron.", "r²SCAN puts the magnetic metals Cr, Fe and Co too low in energy beside many of their compounds, so one that has been made can seem unstable, most of all where that element is among its competing phases.", "In our tests r²SCAN made most magnetic metals' net moments too large, a few by over half. A weak moment can be several times too large, and even a large one may not be real."], "caution": "Some of these results are doubtful; see the notes after them.", "structure": {"cell": {"a": 6.759, "c": 3.492}, "sites": [["Sc", "3f", 0.401, 0, 0], ["Co", "1a", 0, 0, 0], ["Co", "2d", "1/3", "2/3", 0.5], ["Zn", "3g", 0.7443, 0, 0.5]], "relaxed_in": "r²SCAN", "starting_structure": "a calculated one from the Open Quantum Materials Database"}, "values": {"magnetic_order": "ferrimagnetic", "kind_of_order_is_decided_in_this_method": true, "net_moment_μB_per_formula_unit": 0.28, "magnetisation_T": 0.07, "site_moments_μB": {"Sc": -0.12, "Co1": -0.96, "Co2": 1.24}, "spin_polarisation_at_fermi_level_percent": -8, "list_of_orders": [{"order": "the ground state's order (spins opposed in none of the Co1–Co1 pairs at 3.49 Å, none of the Co2–Co2 pairs at 3.90 Å and all of the Co1–Co2 pairs at 4.28 Å)", "energy_meV_per_magnetic_atom": -16.1}, {"order": "spins opposed in none of the Co1–Co1 pairs at 3.49 Å, 2/3 of the Co2–Co2 pairs at 3.90 Å and 2/3 of the Co1–Co2 pairs at 4.28 Å", "energy_meV_per_magnetic_atom": -3.7}, {"order": "parallel spins", "energy_meV_per_magnetic_atom": 0}, {"order": "spins opposed in all of the Co1–Co1 pairs at 3.49 Å, none of the Co2–Co2 pairs at 3.90 Å and half of the Co1–Co2 pairs at 4.28 Å (0.6 to 1.0 μB on Co)", "energy_meV_per_magnetic_atom": 61}]}, "ground_state": {"method": "r²SCAN", "program": "dft", "energy_above_hull_meV_per_atom": 142}, "notes_on_the_results": {"notes": ["By their coarse meshes of k-points, the list's energies can be several meV off.", "The polarisation is averaged over about 0.1 eV, and is negative since it favours the minority spin.", "Spins are parallel out to 3.90 Å, and opposed in all of the Co1–Co2 pairs at 4.28 Å and in none of the Co2–Co2 pairs at 5.24 Å.", "This is the lowest state found from ten collinear starts. The list's distances and energies, per Co, are from rougher runs with fewer k-points, on the structure relaxed from parallel spins. With the full k-points, and relaxed only where that promised a gain, this state lies 15.8 meV per Co below parallel spins. Relaxing this order promised next to no gain, so its structure is the one to which the parallel start relaxed. The list leaves out further states, from +5.0 up."]}}